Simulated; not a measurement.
{"formula": "Zn3Ga12Al", "space_group": "P-1", "property": "electric field gradients and quadrupole couplings", "method": {"name": "r²SCAN", "program": "dft", "known_error": "In our tests on 74 crystals, 83 quadrupole couplings of various elements lay typically 10% from the measured ones, and within 25% four times in five, though small ones can be far off."}, "notes": ["The gradients are for atoms at rest. Vzz is the tensor's principal value of largest size. A coupling is the size of eQVzz/h, for the isotope's tabulated quadrupole moment Q (Stone, IAEA, INDC(NDS)-0833, 2021). A site's number counts its element's sites in the structure's order."], "structure": {"cell": {"a": 4.311, "b": 6.29, "c": 11.036, "alpha": 92.2, "beta": 80.07, "gamma": 72.41}, "sites": [["Zn", "1a", 0, 0, 0], ["Zn", "2i", 0.0036, 0.7492, 0.2447], ["Ga", "1e", 0.5, 0.5, 0], ["Ga", "1f", 0.5, 0, 0.5], ["Ga", "2i", -0.0004, 0.6268, 0.8753], ["Ga", "2i", 0.0045, 0.1175, 0.3727], ["Ga", "2i", 0.4998, 0.1222, 0.8765], ["Ga", "2i", 0.4989, 0.2524, 0.2508], ["Ga", "2i", 0.5001, 0.3681, 0.6303], ["Al", "1g", 0, 0.5, 0.5]], "relaxed_in": "r²SCAN", "starting_structure": "a calculated one from the Alexandria database"}, "values": {"sites": {"Zn1": {"Vzz_1e21_V_per_m2": -4.48, "asymmetry": 0.06, "isotope": "67Zn", "quadrupole_coupling_size_MHz": 13.2, "highest_NQR_line_MHz": 3.97}, "Zn2": {"Vzz_1e21_V_per_m2": -4.38, "asymmetry": 0.06, "isotope": "67Zn", "quadrupole_coupling_size_MHz": 12.9, "highest_NQR_line_MHz": 3.87}, "Ga1": {"Vzz_1e21_V_per_m2": -6.9, "asymmetry": 0.06, "isotope": "69Ga", "quadrupole_coupling_size_MHz": 28.5, "highest_NQR_line_MHz": 14.3}, "Ga2": {"Vzz_1e21_V_per_m2": -6.49, "asymmetry": 0.1, "isotope": "69Ga", "quadrupole_coupling_size_MHz": 26.8, "highest_NQR_line_MHz": 13.4}, "Ga3": {"Vzz_1e21_V_per_m2": -7.05, "asymmetry": 0.13, "isotope": "69Ga", "quadrupole_coupling_size_MHz": 29.2, "highest_NQR_line_MHz": 14.6}, "Ga4": {"Vzz_1e21_V_per_m2": -7.01, "asymmetry": 0.18, "isotope": "69Ga", "quadrupole_coupling_size_MHz": 29.0, "highest_NQR_line_MHz": 14.6}, "Ga5": {"Vzz_1e21_V_per_m2": -7.24, "asymmetry": 0.08, "isotope": "69Ga", "quadrupole_coupling_size_MHz": 29.9, "highest_NQR_line_MHz": 15.0}, "Ga6": {"Vzz_1e21_V_per_m2": -6.66, "asymmetry": 0.08, "isotope": "69Ga", "quadrupole_coupling_size_MHz": 27.6, "highest_NQR_line_MHz": 13.8}, "Ga7": {"Vzz_1e21_V_per_m2": -7.62, "asymmetry": 0.12, "isotope": "69Ga", "quadrupole_coupling_size_MHz": 31.5, "highest_NQR_line_MHz": 15.8}, "Al": {"Vzz_1e21_V_per_m2": -2.24, "asymmetry": 0.02, "Vzz_axis": "at 43° to its shortest bond (to Ga)", "isotope": "27Al", "quadrupole_coupling_size_MHz": 7.93, "highest_NQR_line_MHz": 2.38}}}, "ground_state": {"method": "r²SCAN", "program": "dft", "energy_above_hull_meV_per_atom": 104, "magnetic_order": "none"}, "notes_on_the_results": {"notes": ["By Löwdin's projections, Al's p orbital along the axis of Vzz holds 0.68 electrons, and the two across it 0.59 each on average. These counts move charge from anions to cations, so they compare only between sites with like neighbours, and to about 0.03 electron. In our tests an imbalance of under 0.2 electron followed the gradient poorly.", "At Zn1, Zn2, Ga1, Ga2, Ga3, Ga4, Ga5, Ga6 and Ga7, a coarser mesh of k-points may change the gradient by up to a quarter, or by 0.04 × 10²¹ V/m² where it is small."]}, "run_times": {"this_property": ["r²SCAN single point with electric field gradients, 2 runs (16 atoms): 38 s (320 k-points) and 83 s (750 k-points) on 16 vCPUs (Intel Xeon).", "r²SCAN single point (16 atoms, 810 k-points): 75 s on 16 vCPUs (AMD EPYC).", "Together these used 52 vCPU-minutes."]}}